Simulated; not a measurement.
{"property": "formation energy and charge levels of a defect in a 2D semiconductor or insulator", "host": "monolayer MoS₂ (2H)", "formula": "MoS2", "defect": "Au on a site of Mo", "symbol": "Au_Mo", "series": ["Atoms on a site of Mo, in monolayer MoS₂, with what is put in changing", "Monolayers with Au on the site of a cation, with the host changing"], "method": "Plane-wave PAW DFT in our DFT code, on a free-standing monolayer that repeats only in its plane, with no symmetry and no vibrations. r²SCAN+rVV10 made 95 rough relaxations in a cell of 48 sites at one k-point, from different sites, remade bonds, random moves and net spins, and from the lowest neutral shapes among 120 relaxations in the learned potential PET-MAD and in another. r²SCAN+rVV10 relaxed the lowest few at each charge in the main cell of 108 sites at Γ, and HSE06, which has no dispersion here, relaxed the lowest few of those, and each charge's shape at the next. r²SCAN+rVV10 also tried HSE06's lowest. rev-vdW-DF2 relaxed only r²SCAN+rVV10's lowest, or failing that HSE06's. Each of these three functionals has its own lattice, which is held. Forces were brought under 0.025 eV/Å. The charges from −2 to +2 were tried. The screened hybrid is a single point on HSE06's structure. It is r²SCAN with a share of exact exchange that follows the sheet's calculated screening, from 6% at short range to 100% at long range. Spin–orbit coupling is only in the values that name it, which are single points with any moment along the normal. Each listed charge's lowest state in the main cell was tested by our DFT code's search for lower electronic states. A charged cell is corrected to a lone defect by our own form of the dielectric-slab correction (after Komsa and others, Phys. Rev. X 4, 031044), with r²SCAN+rVV10's static polarisabilities and the far atoms' potentials.", "lab_check_and_known_error": "This kind missed its lab check for levels, sites and ionisation energies, and passed it for the type of doping. The levels were measured by tunnelling in Mo and W dichalcogenides on substrates, while these sheets are free, and are themselves uncertain by 0.1 to 0.35 eV. With spin–orbit shifts added, HSE06's one-electron levels missed 21 measured depths by 0.30 eV on average (14% of the gap, against a mark of 10%), mostly by being shallower, and ordered 87% of clearly different pairs rightly. Its charge transition levels missed 12 by 0.29 eV (15%), the screened hybrid's by 0.27 (14%), and both ordered only 55% rightly. HSE06 had the measured type of doping in 24 of 26 cases, and the site, shape or spin in 10 of 14, some of them measured on thicker crystals, and two hosts' ionisation energies missed by 3% on average. Before doubtful measurements were set aside those were 25 of 29, 10 of 15 and, for three hosts, 6%. No formation energy was checked against a measurement. In r²SCAN+rVV10, and mostly in Mo and W dichalcogenides, a cell about twice as large moved formation energies and levels by 0.02 eV on average (under 1% of the mean energy or gap), though a shallow carrier's can move by 0.2. In that functional VASP repeated 49 formation energies to 0.02 eV on average (0.7% of their mean size), and 99 levels to under 0.01 eV (0.3% of the gap). In 59 cases from across this kind, a search with three times the starts found an HSE06 state that was over 0.1 eV lower (4% of a typical gap) at 10 of 195 charges, by up to 0.85 eV, though at none in a Mo or W dichalcogenide.", "definitions": "A defect counts as named while its guests stay near their sites and no other atom leaves its own by most of a bond. Other defects of the same atoms, such as swaps, weren't searched in full. Charge transition levels are thermodynamic, between the lowest shapes and spins found at each charge, and include the weakly screened energy of charging a sheet in vacuum. Of the band gaps, only the screened hybrid's and G₀W₀'s have that energy too, so a level just beyond another method's edge (a negative depth) can be inside a free sheet's gap. The screened hybrid's depths can be a few tenths of an eV too large, as its gap is mostly wider than G₀W₀'s and lacks spin–orbit coupling. A substrate or a dielectric would narrow the gap, and make donors and acceptors shallower. A carrier spreads over the cell if its mean weight on the outer half of the atoms is over 60% of that on all. A charge that is only such a carrier isn't counted, and a method that doesn't hold a charge has no value for its levels. A defect that is positive at mid-gap acts as a donor, and one that is negative as an acceptor, while a neutral one may still be a deep trap. There two charges are given where a level lies within 0.1 eV, and a neutral defect's spread carrier counts as given up. The screening length is 2π times the in-plane polarisability. One-electron levels are Kohn–Sham eigenvalues above that method's valence band, aligned by the far atoms with no charge correction. They're among the ten bands on either side of the last filled one, less those that spread over the cell. Without spin or spin–orbit coupling each holds two electrons. HSE06's solid reservoirs have r²SCAN+rVV10's cells, which are scaled to its own minimum unless they hold layers, chains or molecules. In a limit that is rich in one of the host's elements, the monolayer sets the other's, and no further compound is considered. A method in which the monolayer is unstable against its elements has no such limits. Heights count from the bent sheet, and nearest atoms are in Å from the defect's middle, with z along the normal. Moments are Hirshfeld's. A small v is a vacancy.", "notes": ["Au_Mo(+1) has another spin within 0.05 eV in HSE06, so its spin is undecided.", "Au_Mo(+1) has opposed moments in HSE06, which favours them, so it may be a broken-symmetry stand-in for the true spin state. Its largest moment is 0.5 μB there, and 0.4 in r²SCAN+rVV10.", "Au_Mo(0) is counted, in r²SCAN+rVV10 and the runs that start from it, with a net spin of 1 μB.", "Au_Mo(0) has another spin within 0.05 eV in HSE06, so its spin is undecided.", "Au_Mo(-1) has another spin within 0.05 eV in HSE06, so its spin is undecided.", "Au_Mo(-1) has opposed moments in HSE06, which favours them, so it may be a broken-symmetry stand-in for the true spin state. Its largest moment is 0.5 μB there, and 0.4 in r²SCAN+rVV10."], "host_values": {"lattice_constants_Å": {"HSE06": [3.15], "r²SCAN+rVV10": [3.172], "rev-vdW-DF2": [3.17]}, "bonds_in_HSE06_Å": {"Mo–S": [2.39]}, "band_gap_eV": {"HSE06": 2.22, "screened hybrid": 2.75, "r²SCAN+rVV10": 1.77, "rev-vdW-DF2": 1.73, "r²SCAN+rVV10 with spin–orbit coupling": 1.73, "G₀W₀ from r²SCAN, on HSE06's structure": 2.49}, "valence_band_from_the_vacuum_eV": {"HSE06": -6.38, "screened hybrid": -6.66, "r²SCAN+rVV10": -6.16, "rev-vdW-DF2": -6.16, "r²SCAN+rVV10 with spin–orbit coupling": -6.12}, "static_screening_length_in_r²SCAN+rVV10_Å": 42.2, "formation_energy_eV_per_formula_unit": {"HSE06": -2.92, "r²SCAN+rVV10": -2.78, "rev-vdW-DF2": -2.68}}, "formation_energy_when_neutral_eV": {"caution": "Some of these results are doubtful; see the notes after them.", "from fcc Au and bcc Mo": {"HSE06": 7.59, "r²SCAN+rVV10": 7.09, "rev-vdW-DF2": 6.92}, "on the two limits": "They are lower bounds, since a guest's own compounds with the host's elements may form first, which can raise them by several eV.", "Mo-rich, with Au from fcc Au": {"HSE06": 7.59, "r²SCAN+rVV10": 7.09, "rev-vdW-DF2": 6.92}, "S-rich, with Au from fcc Au": {"HSE06": 4.67, "r²SCAN+rVV10": 4.32, "rev-vdW-DF2": 4.24}, "notes_on_the_results": {"caution": ["At the charge 0, r²SCAN+rVV10 has another shape or spin than HSE06, and rev-vdW-DF2 starts from that."]}}, "charge_with_the_Fermi_level_at_mid_gap": {"HSE06": "0", "screened hybrid": "0", "r²SCAN+rVV10": "0", "rev-vdW-DF2": "0"}, "charges_stable_within_the_gap": {"HSE06": [1, 0, -1], "screened hybrid": [1, 0, -1]}, "charge_transition_levels": [{"transition": "(+2/+1)", "from_the_vacuum_eV": {"HSE06": -6.83, "screened hybrid": -6.82, "r²SCAN+rVV10": -6.81, "rev-vdW-DF2": -6.83, "r²SCAN+rVV10 with spin–orbit coupling": -6.81}, "above_the_valence_band_eV": {"HSE06": -0.46, "screened hybrid": -0.16, "r²SCAN+rVV10": -0.65, "rev-vdW-DF2": -0.67, "r²SCAN+rVV10 with spin–orbit coupling": -0.69}, "below_the_conduction_band_eV": {"HSE06": 2.68, "screened hybrid": 2.92, "r²SCAN+rVV10": 2.42, "rev-vdW-DF2": 2.39, "r²SCAN+rVV10 with spin–orbit coupling": 2.42}}, {"transition": "(+1/0)", "caution": "Some of these results are doubtful; see the notes after them.", "from_the_vacuum_eV": {"HSE06": -5.75, "screened hybrid": -5.73, "r²SCAN+rVV10": -5.76, "rev-vdW-DF2": -5.73, "r²SCAN+rVV10 with spin–orbit coupling": -5.74}, "above_the_valence_band_eV": {"HSE06": 0.62, "screened hybrid": 0.93, "r²SCAN+rVV10": 0.4, "rev-vdW-DF2": 0.43, "r²SCAN+rVV10 with spin–orbit coupling": 0.38}, "below_the_conduction_band_eV": {"HSE06": 1.6, "screened hybrid": 1.83, "r²SCAN+rVV10": 1.37, "rev-vdW-DF2": 1.3, "r²SCAN+rVV10 with spin–orbit coupling": 1.34}, "notes_on_the_results": {"caution": ["At the charge 0, r²SCAN+rVV10 has another shape or spin than HSE06, and rev-vdW-DF2 starts from that."]}}, {"transition": "(0/-1)", "caution": "Some of these results are doubtful; see the notes after them.", "from_the_vacuum_eV": {"HSE06": -4.83, "screened hybrid": -4.83, "r²SCAN+rVV10": -4.86, "rev-vdW-DF2": -4.87, "r²SCAN+rVV10 with spin–orbit coupling": -4.86}, "above_the_valence_band_eV": {"HSE06": 1.55, "screened hybrid": 1.83, "r²SCAN+rVV10": 1.3, "rev-vdW-DF2": 1.29, "r²SCAN+rVV10 with spin–orbit coupling": 1.27}, "below_the_conduction_band_eV": {"HSE06": 0.68, "screened hybrid": 0.92, "r²SCAN+rVV10": 0.46, "rev-vdW-DF2": 0.44, "r²SCAN+rVV10 with spin–orbit coupling": 0.46}, "notes_on_the_results": {"caution": ["At the charge 0, r²SCAN+rVV10 has another shape or spin than HSE06, and rev-vdW-DF2 starts from that."]}}, {"transition": "(-1/-2)", "from_the_vacuum_eV": {"HSE06": -3.84, "screened hybrid": -3.83, "r²SCAN+rVV10": -3.89, "rev-vdW-DF2": -3.95, "r²SCAN+rVV10 with spin–orbit coupling": -3.88}, "above_the_valence_band_eV": {"HSE06": 2.53, "screened hybrid": 2.83, "r²SCAN+rVV10": 2.27, "rev-vdW-DF2": 2.21, "r²SCAN+rVV10 with spin–orbit coupling": 2.24}, "below_the_conduction_band_eV": {"HSE06": -0.31, "screened hybrid": -0.07, "r²SCAN+rVV10": -0.5, "rev-vdW-DF2": -0.48, "r²SCAN+rVV10 with spin–orbit coupling": -0.51}}], "agreement_of_the_methods": "HSE06, r²SCAN+rVV10 and rev-vdW-DF2 agree on the sign of the formation energy from the elements, and span 0.67 eV, or 9% of the largest. HSE06, screened hybrid, r²SCAN+rVV10 and rev-vdW-DF2 agree on its charge at mid-gap. From the vacuum, the 4 functionals' (+2/+1) levels span 0.02 eV, or 1% of HSE06's gap. From the vacuum, the 4 functionals' (+1/0) levels span 0.03 eV, or 1% of HSE06's gap. From the vacuum, the 4 functionals' (0/-1) levels span 0.04 eV, or 2% of HSE06's gap. From the vacuum, the 4 functionals' (-1/-2) levels span 0.12 eV, or 5% of HSE06's gap.", "states": [{"charge": 2, "method": "HSE06", "net_spin_μB": 1, "structure": "One Au lies 0.20 Å along the normal and 0.48 Å sideways from a site of Mo, with 5 S at 2.36 (×2), 2.38 (×2) and 2.63 Å and 4 Mo at 2.85, 2.88, 3.22 and 3.36 Å. From it, that site's other neighbours are 1 S at 3.18 Å.", "largest_moments_μB": ["Mo 0.40", "Mo 0.36", "Mo 0.10", "S -0.06"], "Bader_charges_e": ["Au +0.26"], "one_electron_levels_in_the_gap_eV": {"HSE06": ["0.08: up, filled, 66% on Mo, 32% on S", "0.93: up, empty, 56% on Mo, 40% on S", "1.07: up, empty, 55% on Mo, 35% on S, 10% on Au", "1.22: up, empty, 70% on S, 22% on Au, 8% on Mo", "1.99: up, empty, 77% on Mo, 22% on S", "0.95: down, empty, 60% on Mo, 35% on S", "1.07: down, empty, 50% on Mo, 41% on S, 9% on Au", "1.28: down, empty, 67% on S, 20% on Au, 14% on Mo", "1.37: down, empty, 61% on Mo, 33% on S, 6% on Au"], "r²SCAN+rVV10 with spin–orbit coupling": ["0.05: filled", "0.45 (×2): empty", "0.61: empty", "0.65: empty", "0.70: empty", "0.81 (×2): empty", "1.48: empty", "1.60: empty", "1.72: empty"]}, "charge_correction_eV": 3.0, "nearest_atoms": ["Au 0.00 0.00 -0.23", "S 1.19 -1.23 1.42", "S -1.98 -1.25 -1.42", "S -0.38 1.80 -1.71", "S 1.33 -1.32 -1.67", "S -0.36 1.65 1.45", "S -2.15 -1.33 1.71", "Mo 1.23 2.56 -0.09", "Mo 2.85 -0.33 -0.09", "Mo -3.56 -0.37 0.12", "Mo -1.97 2.54 -0.04", "Mo -2.00 -3.09 0.10", "Mo 1.23 -3.12 -0.03", "S 2.81 1.55 -1.62", "S 2.77 1.53 1.45"], "next_states_found": [{"higher_by_eV": {"HSE06": 0.17}, "net_spin_μB": 3, "structure": "One Au lies 0.45 Å sideways from a site of Mo, with 6 S at 2.37 (×4), 2.76 and 2.79 Å and 4 Mo at 2.87 (×2) and 3.31 (×2) Å."}]}, {"charge": 1, "method": "HSE06", "net_spin_μB": 0, "structure": "One Au lies 0.20 Å along the normal and 0.51 Å sideways from a site of Mo, with 5 S at 2.36 (×4) and 2.61 Å and 4 Mo at 2.83 (×2) and 3.32 (×2) Å. From it, that site's other neighbours are 1 S at 3.17 Å.", "largest_moments_μB": ["Mo 0.46", "Mo -0.46", "Mo 0.29", "Mo -0.29"], "Bader_charges_e": ["Au +0.28"], "one_electron_levels_in_the_gap_eV": {"HSE06": ["0.06: up, filled, 79% on S, 16% on Mo, 5% on Au", "0.26: up, filled, 59% on Mo, 38% on S", "1.25: up, empty, 50% on Mo, 41% on S, 9% on Au", "1.42: up, empty, 51% on Mo, 40% on S, 8% on Au", "1.53: up, empty, 61% on S, 22% on Mo, 17% on Au", "0.06: down, filled, 79% on S, 16% on Mo, 5% on Au", "0.26: down, filled, 59% on Mo, 38% on S", "1.25: down, empty, 50% on Mo, 41% on S, 9% on Au", "1.42: down, empty, 51% on Mo, 40% on S, 8% on Au", "1.53: down, empty, 61% on S, 22% on Mo, 17% on Au"], "r²SCAN+rVV10 with spin–orbit coupling": ["0.03 (×2): filled", "0.25 (×2): filled", "0.79 (×2): empty", "0.84: empty", "0.91: empty", "0.98: empty", "1.02: empty"]}, "charge_correction_eV": 0.75, "nearest_atoms": ["Au 0.00 0.00 -0.23", "S -2.02 -1.17 -1.42", "S -0.46 1.62 1.42", "S 1.17 -1.21 1.42", "S -0.47 1.79 -1.69", "S 1.31 -1.30 -1.69", "S -2.18 -1.26 1.70", "Mo 2.81 -0.31 -0.09", "Mo 1.14 2.59 -0.09", "Mo -3.64 -0.28 0.10", "Mo -2.06 -3.02 0.10", "Mo -2.09 2.57 -0.04", "Mo 1.19 -3.09 -0.04", "S 2.74 1.58 -1.62", "S 2.70 1.56 1.45"], "next_states_found": [{"higher_by_eV": {"HSE06": 0.02}, "net_spin_μB": 2, "structure": "One Au lies 0.20 Å along the normal and 0.49 Å sideways from a site of Mo, with 5 S at 2.36 (×4) and 2.62 Å and 4 Mo at 2.84 (×2) and 3.33 (×2) Å. From it, that site's other neighbours are 1 S at 3.17 Å."}, {"higher_by_eV": {"HSE06": 0.23}, "net_spin_μB": 4, "structure": "One Au lies 0.21 Å sideways from a site of Mo, with 6 S at 2.48 (×2), 2.52 (×2) and 2.61 (×2) Å and 6 Mo at 3.01 (×2), 3.27 (×2) and 3.39 (×2) Å."}]}, {"charge": 0, "method": "HSE06", "net_spin_μB": 3, "structure": "One Au lies 0.07 Å along the normal and 0.51 Å sideways from a site of Mo, with 5 S at 2.35 (×4) and 2.87 Å and 4 Mo at 2.85 (×2) and 3.31 (×2) Å. From it, that site's other neighbours are 1 S at 3.05 Å.", "largest_moments_μB": ["Mo 0.51", "Mo 0.51", "Mo 0.32", "Mo 0.32", "Mo 0.29", "Mo 0.29", "Au 0.17"], "Bader_charges_e": ["Au +0.30"], "one_electron_levels_in_the_gap_eV": {"HSE06": ["0.12: up, filled, 87% on S, 8% on Mo, 5% on Au", "0.27: up, filled, 63% on Mo, 34% on S", "0.52: up, filled, 57% on Mo, 39% on S", "0.69: up, filled, 56% on Mo, 34% on S, 10% on Au", "1.81: up, empty, 69% on S, 23% on Au, 8% on Mo", "2.00: up, empty, 74% on Mo, 25% on S", "0.33: down, filled, 88% on S, 7% on Mo, 5% on Au", "1.51: down, empty, 64% on Mo, 33% on S", "1.56: down, empty, 53% on Mo, 38% on S, 9% on Au", "1.85: down, empty, 68% on Mo, 28% on S", "1.96: down, empty, 69% on S, 23% on Au, 9% on Mo"], "r²SCAN+rVV10 with spin–orbit coupling": ["0.20: filled", "0.25: filled", "0.42 (×2): filled", "0.68: filled", "1.03 (×2): empty", "1.14: empty", "1.29: empty", "1.35: empty", "1.69: empty"]}, "nearest_atoms": ["Au 0.00 0.00 -0.08", "S -0.46 1.66 1.51", "S 1.21 -1.23 1.51", "S -0.47 1.72 -1.61", "S 1.26 -1.26 -1.61", "S -2.14 -1.24 -1.53", "S -2.19 -1.27 1.62", "Mo 2.83 -0.28 -0.03", "Mo 1.17 2.60 -0.03", "Mo -3.67 -0.31 0.03", "Mo -2.11 -3.03 0.03", "Mo -2.06 2.58 -0.02", "Mo 1.21 -3.08 -0.02", "S 2.74 1.58 -1.56", "S 2.73 1.57 1.50"], "next_states_found": [{"higher_by_eV": {"HSE06": 0.0}, "net_spin_μB": 1, "structure": "One Au lies 0.54 Å sideways from a site of Mo, with 4 S at 2.34 Å and 4 Mo at 2.83 (×2) and 3.30 (×2) Å. From it, that site's other neighbours are 2 S at 2.97 and 2.99 Å. Its moments are opposed (a broken-symmetry state), so this isn't a true gap between multiplets."}, {"higher_by_eV": {"HSE06": 0.07}, "net_spin_μB": 1, "structure": "One Au lies 0.22 Å along the normal and 0.53 Å sideways from a site of Mo, with 5 S at 2.34 (×2), 2.37 (×2) and 2.59 Å and 4 Mo at 2.80, 2.82, 3.32 and 3.37 Å. From it, that site's other neighbours are 1 S at 3.19 Å."}]}, {"charge": -1, "method": "HSE06", "net_spin_μB": 0, "structure": "One Au lies 0.58 Å sideways from a site of Mo, with 4 S at 2.34 Å and 4 Mo at 2.81 (×2) and 3.33 (×2) Å. From it, that site's other neighbours are 2 S at 2.96 and 3.00 Å.", "largest_moments_μB": ["Mo 0.52", "Mo 0.49", "Mo -0.29", "Mo -0.28", "Mo -0.26", "Mo -0.23", "S 0.08"], "Bader_charges_e": ["Au +0.33"], "one_electron_levels_in_the_gap_eV": {"HSE06": ["0.29: up, filled, 89% on S, 6% on Mo", "0.65: up, filled, 61% on Mo, 36% on S", "0.71: up, filled, 59% on Mo, 38% on S", "1.70: up, empty, 58% on Mo, 32% on S, 10% on Au", "2.09: up, empty, 68% on S, 23% on Au, 9% on Mo", "0.50: down, filled, 89% on S, 7% on Mo", "0.83 (×2): down, filled, 60% on Mo, 34% on S, 6% on Au", "1.79: down, empty, 59% on Mo, 38% on S", "2.03: down, empty, 68% on S, 23% on Au, 9% on Mo"], "r²SCAN+rVV10 with spin–orbit coupling": ["0.33: filled", "0.47: filled", "0.63: filled", "0.75: filled", "0.78: filled", "0.84: filled", "1.20: empty", "1.29: empty", "1.47: empty", "1.53: empty"]}, "charge_correction_eV": 0.76, "nearest_atoms": ["Au 0.00 0.00 -0.02", "S 1.18 -1.28 1.54", "S -0.51 1.66 1.55", "S 1.19 -1.29 -1.57", "S -0.51 1.68 -1.57", "S -2.19 -1.27 -1.54", "S -2.20 -1.28 1.56", "Mo 2.79 -0.33 -0.01", "Mo 1.12 2.58 -0.01", "Mo -3.72 -0.35 0.01", "Mo -2.15 -3.07 0.01", "Mo 1.14 -3.13 0.00", "Mo -2.13 2.55 0.00", "S 2.68 1.54 -1.53", "S 2.68 1.54 1.52"], "next_states_found": [{"higher_by_eV": {"HSE06": 0.04}, "net_spin_μB": 2, "structure": "One Au lies 0.06 Å along the normal and 0.57 Å sideways from a site of Mo, with 5 S at 2.34 (×3), 2.35 and 2.88 Å and 4 Mo at 2.81 (×2), 3.30 and 3.37 Å. From it, that site's other neighbours are 1 S at 3.04 Å."}, {"higher_by_eV": {"HSE06": 0.18}, "net_spin_μB": 4, "structure": "One Au lies 0.27 Å along the normal and 0.40 Å sideways from a site of Mo, with 5 S at 2.42 (×2), 2.50 (×2) and 2.58 Å and 4 Mo at 2.91 (×2) and 3.29 (×2) Å. From it, that site's other neighbours are 1 S at 3.14 Å."}]}, {"charge": -2, "method": "HSE06", "net_spin_μB": 1, "structure": "One Au lies 0.61 Å sideways from a site of Mo, with 4 S at 2.33 Å and 4 Mo at 2.81 (×2), 3.32 and 3.34 Å. From it, that site's other neighbours are 2 S at 3.02 Å.", "largest_moments_μB": ["Mo 0.53", "Mo 0.50", "Mo -0.25", "Mo -0.21", "Mo 0.21", "Mo -0.16", "S 0.09"], "Bader_charges_e": ["Au +0.32"], "one_electron_levels_in_the_gap_eV": {"HSE06": ["0.38: up, filled, 89% on S, 7% on Mo", "0.74: up, filled, 60% on Mo, 37% on S", "0.80: up, filled, 58% on Mo, 39% on S", "1.21: up, filled, 58% on Mo, 31% on S, 11% on Au", "0.61: down, filled, 89% on S, 7% on Mo", "0.98: down, filled, 65% on Mo, 33% on S", "1.15: down, filled, 57% on Mo, 33% on S, 11% on Au", "1.91: down, empty, 60% on Mo, 38% on S"], "r²SCAN+rVV10 with spin–orbit coupling": ["0.44: filled", "0.58: filled", "0.72: filled", "0.88: filled", "0.93: filled", "1.13 (×2): filled", "1.42: empty"]}, "charge_correction_eV": 3.05, "nearest_atoms": ["Au 0.00 0.00 0.00", "S 1.15 -1.29 1.55", "S 1.15 -1.29 -1.56", "S -0.53 1.64 1.56", "S -0.53 1.64 -1.56", "S -2.25 -1.31 -1.54", "S -2.25 -1.31 1.54", "Mo 2.79 -0.32 0.00", "Mo 1.13 2.58 0.00", "Mo -3.77 -0.39 0.00", "Mo -2.21 -3.09 0.00", "Mo 1.12 -3.14 0.00", "Mo -2.15 2.54 0.00", "S 2.67 1.53 -1.53", "S 2.67 1.53 1.52"], "next_states_found": [{"higher_by_eV": {"HSE06": 0.22}, "net_spin_μB": 3, "structure": "One Au lies 0.24 Å along the normal and 0.50 Å sideways from a site of Mo, with 5 S at 2.42 (×2), 2.48 (×2) and 2.62 Å and 4 Mo at 2.83, 2.86, 3.26 and 3.40 Å. From it, that site's other neighbours are 1 S at 3.15 Å."}, {"higher_by_eV": {"HSE06": 0.22}, "net_spin_μB": 1, "structure": "One Au lies 0.18 Å along the normal and 0.53 Å sideways from a site of Mo, with 5 S at 2.42 (×2), 2.46 (×2) and 2.70 Å and 4 Mo at 2.82 (×2) and 3.33 (×2) Å. From it, that site's other neighbours are 1 S at 3.13 Å. Its moments are opposed (a broken-symmetry state), so this isn't a true gap between multiplets."}]}], "lowest_neutral_shapes_of_the_search": [{"method": "r²SCAN+rVV10, roughly, in the small cell", "above_the_lowest_eV": 0.0, "net_spin_μB": 1, "structure": "One Au lies 0.55 Å sideways from a site of Mo, with 4 S at 2.36 Å and 4 Mo at 2.83 (×2) and 3.31 (×2) Å. From it, that site's other neighbours are 2 S at 2.94 and 2.99 Å."}, {"method": "r²SCAN+rVV10, roughly, in the small cell", "above_the_lowest_eV": 0.06, "net_spin_μB": 1, "structure": "One Au lies 0.21 Å along the normal and 0.55 Å sideways from a site of Mo, with 5 S at 2.35 (×2), 2.37 (×2) and 2.61 Å and 4 Mo at 2.80 (×2), 3.34 and 3.36 Å. From it, that site's other neighbours are 1 S at 3.19 Å."}, {"method": "r²SCAN+rVV10, roughly, in the small cell", "above_the_lowest_eV": 0.24, "net_spin_μB": 1, "structure": "One Au lies 0.58 Å along the normal and 0.30 Å sideways from a site of Mo, with 4 S at 2.36, 2.38 (×2) and 2.70 Å and 4 Mo at 3.00 (×2), 3.25 and 3.28 Å. From it, that site's other neighbours are 2 S at 3.05 and 3.10 Å."}, {"method": "r²SCAN+rVV10, roughly, in the small cell", "above_the_lowest_eV": 0.34, "net_spin_μB": 5, "structure": "One Au lies on a site of Mo, with 6 S at 2.53 Å and 6 Mo at 3.24 Å."}], "run_times": ["r²SCAN+rVV10 single point in our DFT code (48 atoms): 16 s on 4 vCPUs (AMD EPYC).", "r²SCAN+rVV10 rough relaxations of the search, up to eight in turn, in our DFT code, 25 runs (48 atoms): 23 to 1,483 s each on 4 vCPUs (AMD EPYC, Intel Xeon).", "relaxations with a learned potential, and not DFT (48 atoms): 9 s on one shared H100.", "relaxations with the learned potential PET-MAD, and not DFT (48 atoms): 133 s on 16 vCPUs (AMD EPYC).", "r²SCAN+rVV10 single point in our DFT code, 7 runs (108 atoms): 25 to 131 s each on 16 vCPUs (AMD EPYC, AMD EPYC 9755, Intel Xeon).", "r²SCAN+rVV10 relaxation in our DFT code, 20 runs (108 atoms): 42 to 345 s each on 16 vCPUs (AMD EPYC, Intel Xeon).", "HSE06 single point in our DFT code (108 atoms): 13 s on one H200.", "HSE06 relaxation in our DFT code, 21 runs (108 atoms): 10 to 27 s each on one H200.", "HSE06 search for a lower electronic state in our DFT code, 5 runs (108 atoms): 27 to 44 s each on one H200.", "r²SCAN+rVV10 search for a lower electronic state in our DFT code, 8 runs (108 atoms): 162 to 1,243 s each on 16 vCPUs (AMD EPYC, Intel Xeon).", "screened hybrid single point in our DFT code (108 atoms): 22 s on one H200.", "screened hybrid single point with a search for a lower electronic state in our DFT code, 5 runs (108 atoms): 66 to 79 s each on one H200.", "rev-vdW-DF2 single point in our DFT code (108 atoms): 21 s on 16 vCPUs (AMD EPYC).", "rev-vdW-DF2 relaxation with a search for a lower electronic state in our DFT code, 5 runs (108 atoms): 130 to 441 s each on 16 vCPUs (AMD EPYC, Intel Xeon).", "r²SCAN+rVV10 spin–orbit single point in our DFT code (108 atoms): 10 s on one H200.", "r²SCAN+rVV10 spin–orbit single point with a search for a lower electronic state in our DFT code, 3 runs (108 atoms): 28 to 29 s each on one H200.", "r²SCAN+rVV10 spin–orbit single point with a search for a lower electronic state in our DFT code, 2 runs (108 atoms): 32 to 34 s each on one H100.", "HSE06 search for a lower electronic state in our DFT code (108 atoms): 66 s on one H100."]}